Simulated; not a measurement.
{"formula": "MnCr2F8", "space_group": "I-42m", "property": "band gap", "method": {"name": "HSE06, without phonons or spin–orbit coupling", "program": "dft", "known_error": "In our tests on 44 magnetic insulators of 3d metals, HSE06 missed the measured gap, mostly an edge of absorption, by 0.7 eV on average, and was usually too wide."}, "notes": ["The least direct gap is taken within one spin.", "HSE06's band edges were sought on its k-mesh, at points where the ground state's bands lie at or near their edges, and where its own levels pointed to a narrower gap. So a place that symmetry doesn't fix is usually taken from those bands, and is only rough.", "Excitations within a partly filled d shell can absorb light far below this gap.", "Coordinates of k are in the reciprocal axes of the conventional cell.", "The remaining notes are on the crystal's structure and ground state.", "r²SCAN+U can choose the wrong magnetic order, or give one to a crystal that really has none."], "caution": "The crystal's structure or ground state is in some doubt; see the notes after the results.", "structure": {"cell": {"a": 4.639, "c": 11.409}, "sites": [["Mn", "2a", 0, 0, 0], ["Cr", "4e", 0, 0, 0.3147], ["F", "8i", 0.2049, 0.2049, 0.1889], ["F", "8i", 0.2131, 0.2131, 0.4237]], "relaxed_in": "r²SCAN+U (U = 1.7 eV on Mn and 1 eV on Cr)", "starting_structure": "a calculated one from the Open Quantum Materials Database"}, "values": {"band_gap_eV": 4.46, "gap_type": "indirect", "valence_top_at": "zone-boundary point k = (0.5, 0.5, 0)", "conduction_bottom_at": "near k = (0.2, 0.2, 0)", "least_direct_gap_eV": 4.54, "least_direct_gap_at": "near k = (0.24, 0.24, 0)", "sizes_of_the_largest_moments_within_atomic_spheres_μB": {"Mn": 4.24, "Cr": 2.42}}, "ground_state": {"method": "r²SCAN+U", "program": "dft", "energy_above_hull_meV_per_atom": 42, "band_gap_eV": 2.99, "magnetic_order": "ferromagnetic", "kind_of_order_is_decided_in_this_method": false}, "notes_on_the_results": {"notes": ["Both edges belong to the majority spin.", "The remaining notes are on the crystal's structure and ground state.", "The magnetic order is undecided, since the lowest states are too close to rank with confidence.", "The gap depends on the order: in r²SCAN+U and on the same k-points, another state, with opposed spins and no net moment, has a gap that is 0.22 eV wider."]}, "run_times": {"this_property": ["HSE06 single point with band energies (11 atoms, 75 k-points, bands at 7 k-points, spin-polarised): 49 s on 16 vCPUs (AMD EPYC)."]}}